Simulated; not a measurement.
{"fragment": "CH3C(CH2)C(CH2)CH2", "formula": "C6H9", "face": "CsCl-type RuSi(110)", "about": "Part of a network of reactions for the thermal atomic layer deposition of RuSi on itself. The slab was cut from the crystal at rev-vdW-DF2's lattice (a = 2.931 Å), and is 6.3 Å thick, with its lowest 50% of atoms held and Ru and Si outermost. In rev-vdW-DF2 it had the lowest surface energy of 8 endings of 5 low-index faces that aren't polar, each in its smallest cell, at chemical potentials midway between those of the film's equilibria with its two neighbouring solids. In rev-vdW-DF2's tests of this slab with Cl, CO and an adatom, a finer k-mesh than the energies' moved an energy of adsorption by up to 0.03 eV (1.5%), a wider cell (where the site was the same) by 0.02 eV (1.1%), and more held layers by 0.04 eV (2.2%), where the percentages are of those energies' mean size. The film is taken to be this form of the crystal, though it may grow in another, or be amorphous.", "method": "Plane-wave PAW DFT. rev-vdW-DF2 made the structures and vibrations, from starts that learned potentials proposed, and r²SCAN+rVV10, optB88-vdW and RPBE are single points on those structures. optB88-vdW is close kin to rev-vdW-DF2, so their agreement shows little, and RPBE has no dispersion, so it binds large fragments too weakly. A star marks what is adsorbed. Each fragment is alone in its cell on a clean face, where a film that grows is crowded and rough. Energies are electronic, with no zero-point energy unless they say so. The slab is Ru32Si32, with its lowest 32 atoms held, in a cell of 0.97 nm² by 22.5 Å, with a dipole correction. Its k-mesh is 2×2 shifted for structures and 3×3 for energies, which are extrapolated from a Gaussian smearing of 0.2 eV. Each energy had a search for lower electronic states. rev-vdW-DF2's also tested for a magnet, and the other methods have spin only where it found one. Free molecules and solids were relaxed in rev-vdW-DF2 too, in cells and meshes of their own, and each method has one cutoff for them and the slab. Atoms count as bonded within 1.22 times the sum of their covalent radii plus 0.1 Å, and hollows of different stacking aren't told apart. Wavenumbers are with the slab held still, so by the reduced mass the stretch of a bond to one of its atoms is too low, by up to about half where that atom is much the lighter.", "search": "The learned potential PET-MAD relaxed 112 starts, which were made by docking it at random sites. It then tried 96 changes to the lowest. Another learned potential relaxed 144 more starts. DFT relaxed 5 of the proposed structures.", "known_errors": ["Against 9 binding energies of H, O and small molecules on Ru, Rh and Ir, derived from measurements, the mean absolute error was 0.33 eV (29% of the mean size) in rev-vdW-DF2, 0.49 (43%) in r²SCAN+rVV10, 0.33 (29%) in optB88-vdW and 0.29 (25%) in RPBE. In rev-vdW-DF2, all of them were too strong. RPBE's error is mostly that of NH₃ and two alkanes, which it binds too weakly or not at all. In rev-vdW-DF2, 7 differences between them of over 0.2 eV (0.61 on average) were 25% off, and 100% had the right sign. So rev-vdW-DF2 missed our pass mark (0.2 eV and 25%, with differences under 50% off and 85% right in sign). Trends between faces are barely tested. No measured case had a halogen, a precursor or a large ligand, or was on Mo or a compound.", "A random 75 early fragments were searched again, about three times as hard and from another seed. In rev-vdW-DF2 that found a state over 0.1 eV lower (3% of a mean formation energy) in 6 of them, by at most 0.8 eV. The larger ones among them had had about 50 to 65 starts on PET-MAD, where later ones have 112."], "first_starts_that_became_something_else_on_PET-MAD": {"cyclo[C(CH2)2C(CH3)CH2]*": 1}, "formation_energy_eV": {"reaction": "6 CH4(g) → CH3C(CH2)C(CH2)CH2* + 7.5 H2(g)", "rev-vdW-DF2": 5.12, "r²SCAN+rVV10": 5.79, "optB88-vdW": 5.12, "RPBE": 7.44, "range": "2.32 eV, 40% of their mean size (0.67 eV without RPBE)", "signs": "agree"}, "in_rev-vdW-DF2": {"bonded": "C to 1 Ru (×4); C to 1 Si", "bonds_to_the_slab_Å": {"C1–Ru(s)": [2.33], "C4–Ru(s)": [2.47], "C5–Si(s)": [1.95], "C8–Ru(s)": [2.3], "C9–Ru(s)": [2.26]}, "own_bonds_Å": {"C1–C4": 1.4, "C4–C5": 1.5, "C4–C8": 1.49, "C8–C9": 1.42, "C8–C12": 1.51}, "bader_charge_e": -0.75, "bader_charges_e": {"C1": -0.12, "C4": -0.06, "C5": -0.57, "C8": -0.08, "C9": -0.14, "C12": 0.03}, "work_function_eV": {"clean": 5.14, "with_it": 4.18}, "d_band_centre_of_the_bonded_atoms_when_clean_eV": -1.33, "largest_move_of_a_slab_atom_Å": 0.4, "poses_and_their_eV_above_it_on_the_structures_mesh": [["C to 1 Ru (×4); C to 1 Si", 0.0], ["C to 1 Ru (×2)", 0.11], ["C to 1 Ru (×3); C to 1 Si", 0.14]], "structure_Å": "C1 0.00 0.00 2.33; H2 0.86 -0.63 2.58; H3 -0.97 -0.41 2.59; C4 0.14 1.39 2.22; C5 -1.05 2.30 2.23; H6 -1.98 1.75 2.43; H7 -0.96 3.12 2.96; C8 1.48 2.05 2.25; C9 1.56 3.46 2.21; H10 0.68 4.09 2.40; H11 2.50 3.92 2.51; C12 2.61 1.30 2.91; H13 2.39 1.21 3.99; H14 2.78 0.28 2.52; H15 3.56 1.84 2.80; Ru(s) -0.02 0.29 0.01; Si(s) -1.04 2.85 0.37; Ru(s) 1.63 2.76 0.06"}, "run_times": ["a search for a fragment's poses with the learned potential PET-MAD (79 atoms): 311 s on 16 vCPUs (AMD EPYC).", "relaxations with a learned potential, and not DFT (79 atoms): 16 s on one shared H100.", "rev-vdW-DF2 relaxation of a slab, 6 runs (64 to 79 atoms): 22 to 335 s each on 16 vCPUs (AMD EPYC, Intel Xeon).", "rev-vdW-DF2 single point on a slab, with a search for lower electronic states, 3 runs (64 to 79 atoms): 13 to 194 s each on 16 vCPUs (AMD EPYC).", "r²SCAN+rVV10 single point on a slab, with a search for lower electronic states, 2 runs (64 to 79 atoms): 57 to 290 s each on 16 vCPUs (AMD EPYC, Intel Xeon).", "optB88-vdW single point on a slab, with a search for lower electronic states, 2 runs (64 to 79 atoms): 25 to 29 s each on 16 vCPUs (AMD EPYC).", "RPBE single point on a slab, with a search for lower electronic states, 2 runs (64 to 79 atoms): 15 to 92 s each on 16 vCPUs (AMD EPYC, Intel Xeon).", "rev-vdW-DF2 force constants of an adsorbate by finite differences in the DFT code, 3 runs (79 atoms): 246 to 385 s each on 16 vCPUs (AMD EPYC, Intel Xeon)."]}